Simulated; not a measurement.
{"material": "amorphous SiO₂/largely crystalline HfO₂ with an oxide layer of 75% Ca and 25% In", "family": "dipole layers between amorphous silica and largely crystalline hafnia", "design": {"dopant": "In", "codopant": "Ca", "share": 75}, "added_cations_1e14_per_cm2": {"Ca": 5.44, "In": 1.81}, "method": "Learned potentials made this structure. NEP89 quenched the two films, and PET-MAD relaxed them, and then, with every mass set to 25 u, melted the middle of the stack at 5000 K, held it at 3200 K for 4.5 ps, cooled it to 1400 K in 9 ps and then to 100 K, and relaxed it. r²SCAN at 500 eV (PAW, Γ point, dipole correction) then relaxed it for up to 12 steps, towards 0.12 eV/Å. Atoms tagged 0 stayed where the potentials put them, and those tagged 2 moved as one body. The undoped stacks' and crystalline oxides' values were calculated beforehand in the DFT code, with the same PAW files. A threshold shift is the vacuum step of a blank, which is the same stack with a layer of HfO₂, less this stack's.", "check_against_measurements": "This method missed its check: for six elements, differences between mean shifts were 0.32 V off, where 0.25 was allowed and predicting no change gives 0.44. That supports a large change's direction, and not its size. The other quantities are unchecked. No measured shift was compared for Ca. No measured shift was compared for In.", "limits": "There is no silicon channel, gate metal or fixed charge, and the layer was put at the interface by hand. The potentials have no explicit long-range electrostatics. PET-MAD's energies favour large dipoles more than r²SCAN's do, so it probably exaggerates differences between layers. The slab's free faces can set its gap. The melt's height is fixed by an assumed volume for each oxide, which the added thickness mostly repeats.", "note": "This is one small glass. Its step scatters from glass to glass by 0.6 to 1.2 V, depending on the layer, so only the mean of many is a prediction. A state's shares are as the DFT code divides it among the atoms, and another division would give other shares.", "zero_of_the_shifts": "The blank only adds HfO₂ to HfO₂, which should shift nothing, yet its vacuum step lies 0.26 ± 0.05 V from that of the stack with no layer, for an unknown cause. So the zero of these shifts is unsure by about that much, and those from the blank were mostly more negative than the measured ones.", "threshold_shift_of_all_cells_V": {"mean": -0.703, "standard_error": 0.071, "cells": 127, "mean_from_the_stack_with_no_layer": -0.442}, "r2SCAN": {"vacuum_step_hafnia_less_silica_eV": -1.329, "slab_gap_eV": 3.731, "highest_filled_state_shares": {"Si": 0.01, "O": 0.95, "Hf": 0.01, "Ca": 0.02, "In": 0.0}, "lowest_empty_state_shares": {"Si": 0.06, "O": 0.59, "Hf": 0.06, "Ca": 0.08, "In": 0.2}, "threshold_shift_V": -0.365, "largest_force_left_eV_per_angstrom": 0.117, "dopants": {"Ca": {"effective_coordination_number": 4.44, "oxygen_bond_angstrom": 2.353, "share_of_its_oxygens_on_Si": 0.68, "share_of_its_oxygens_on_Hf": 0.32}, "In": {"effective_coordination_number": 4.22, "oxygen_bond_angstrom": 2.095, "share_of_its_oxygens_on_Si": 0.5, "share_of_its_oxygens_on_Hf": 0.5}}, "Si_O_Si_bridges": 41, "oxygens_on_one_Si": 14, "O_O_bonds": 0}, "structure_from_the_learned_potentials": {"cell_angstrom": [10.5, 10.5, 29.0], "elements": "Si O O O O O Si O O O O O Si Si O Si O O O Si O O O Si O Si Si Si O O Si Si O Si Si Si O O O Si Si O Si O O Si O O O O O Si O Si O O O O Si O Si O Si O O O O O O O O O O O O O O O Hf Hf O O O O O Hf Hf Hf Hf O O O O O O O Hf O Hf Hf O Hf O Hf Hf O O O O O Hf O O O O O O Hf O O O Hf O O Hf Hf O Hf O O Hf O Hf Hf O Hf O O O O O O Hf Hf Ca O O Ca O In In O Ca O Ca Ca O Ca O O O", "tags": "11011111001111111000010010000111011000100000100000101010101000101110011111122212122121211121221121222221222111211212211212111112221221221112221111111111111111111", "positions_angstrom": [[0.425, 1.983, 11.871], [1.059, 4.992, 12.941], [5.498, 1.942, 8.005], [5.815, 8.322, 12.004], [8.621, 5.332, 12.953], [3.483, 7.724, 10.324], [3.675, 6.168, 9.76], [2.568, 2.702, 14.776], [8.62, 5.064, 6.906], [3.021, 6.167, 8.212], [4.172, 1.707, 12.912], [10.255, 5.169, 10.809], [4.737, 8.629, 10.756], [9.969, 4.711, 12.357], [3.597, 4.3, 12.871], [5.067, 2.814, 16.387], [9.237, 7.603, 11.187], [2.45, 4.68, 6.003], [6.457, 4.384, 8.234], [3.416, 8.642, 6.467], [3.221, 0.674, 7.645], [8.416, 6.05, 9.326], [1.993, 8.897, 7.263], [6.089, 3.212, 7.183], [2.624, 5.253, 10.633], [8.752, 9.887, 7.528], [2.376, 6.126, 6.697], [6.188, 8.374, 8.018], [5.011, 3.895, 6.18], [4.131, 1.718, 10.163], [2.267, 4.397, 11.923], [4.608, 0.934, 11.515], [9.232, 0.253, 6.228], [9.823, 6.598, 10.105], [2.245, 7.523, 15.174], [0.744, 7.982, 7.789], [3.233, 3.182, 7.998], [9.786, 8.64, 7.7], [0.572, 7.284, 9.29], [7.53, 5.58, 8.022], [8.826, 3.444, 6.807], [0.48, 1.343, 7.846], [0.002, 1.269, 6.286], [3.533, 9.895, 5.436], [5.206, 5.891, 10.111], [3.462, 3.5, 6.399], [7.404, 2.807, 6.335], [4.726, 8.61, 7.4], [8.807, 0.345, 8.847], [3.287, 2.171, 5.492], [3.658, 0.178, 18.021], [3.953, 1.818, 8.547], [0.634, 0.622, 12.632], [2.821, 0.724, 6.039], [1.789, 2.881, 11.608], [9.991, 2.781, 5.879], [9.966, 4.832, 15.479], [9.069, 2.975, 8.349], [6.537, 9.677, 12.739], [6.768, 6.92, 7.6], [9.789, 1.638, 8.906], [0.836, 6.633, 6.859], [3.865, 3.043, 13.856], [7.237, 9.408, 7.354], [6.169, 0.506, 11.778], [10.31, 1.773, 10.385], [9.878, 3.076, 12.589], [3.229, 7.18, 5.786], [1.272, 0.677, 5.525], [7.361, 5.661, 15.997], [3.888, 3.244, 17.505], [5.906, 8.721, 9.586], [0.935, 5.397, 19.619], [8.92, 5.431, 19.883], [8.934, 1.904, 19.868], [10.031, 5.388, 23.515], [1.974, 5.394, 23.554], [7.542, 3.646, 21.746], [2.344, 1.871, 18.286], [0.826, 0.139, 23.134], [1.192, 0.26, 17.895], [10.068, 3.638, 21.557], [1.975, 8.888, 23.554], [6.389, 7.204, 17.896], [4.776, 5.4, 23.496], [10.309, 0.176, 19.452], [3.406, 8.893, 22.019], [10.261, 3.719, 19.422], [2.309, 5.603, 18.104], [3.685, 8.873, 19.885], [4.777, 1.899, 23.497], [0.922, 8.952, 19.695], [10.068, 7.14, 21.558], [4.817, 7.145, 21.537], [8.816, 3.677, 17.972], [6.21, 1.924, 19.545], [8.659, 5.396, 22.042], [4.974, 1.288, 15.901], [8.658, 1.896, 22.041], [0.826, 7.141, 23.136], [7.544, 7.148, 21.746], [6.067, 0.148, 23.129], [4.776, 8.897, 23.493], [2.358, 8.981, 18.211], [0.828, 3.64, 23.136], [2.288, 0.14, 21.736], [4.816, 3.643, 21.541], [5.671, 9.808, 14.127], [8.965, 7.105, 17.873], [3.644, 5.264, 19.721], [6.068, 3.647, 23.129], [7.94, 1.812, 15.99], [6.192, 8.9, 19.676], [7.216, 5.398, 23.559], [3.633, 1.991, 19.875], [2.29, 3.643, 21.739], [10.031, 8.896, 23.513], [7.664, 8.877, 18.186], [6.183, 5.24, 19.397], [1.978, 1.889, 23.554], [7.59, 8.732, 16.09], [6.068, 7.148, 23.126], [6.273, 3.357, 17.38], [2.296, 8.855, 16.184], [5.049, 7.146, 19.419], [7.667, 5.462, 17.967], [8.95, 0.099, 17.99], [3.408, 1.892, 22.022], [7.219, 1.899, 23.564], [7.54, 0.149, 21.747], [5.051, 3.579, 19.384], [7.216, 8.899, 23.56], [3.406, 5.395, 22.021], [5.099, 0.112, 19.415], [2.288, 7.143, 21.734], [8.658, 8.898, 22.04], [8.915, 8.84, 19.89], [6.464, 0.091, 17.818], [3.719, 7.191, 17.925], [4.815, 0.146, 21.54], [10.036, 1.89, 23.51], [10.066, 0.136, 21.555], [10.27, 7.167, 19.47], [7.777, 1.833, 18.088], [5.69, 7.276, 15.687], [8.062, 9.519, 13.091], [2.318, 5.972, 15.935], [7.107, 6.444, 11.339], [0.821, 7.69, 14.386], [6.916, 0.131, 15.576], [1.303, 4.258, 15.232], [3.934, 9.964, 11.304], [10.223, 9.079, 12.643], [1.358, 3.695, 17.713], [3.541, 10.231, 14.778], [8.141, 3.841, 14.888], [3.684, 7.748, 14.469], [9.348, 6.996, 15.505], [5.044, 3.591, 14.905], [0.928, 2.004, 19.694], [1.149, 7.218, 17.953]]}, "structure_after_r2SCAN": {"cell_angstrom": [10.5, 10.5, 29.0], "elements": "Si O O O O O Si O O O O O Si Si O Si O O O Si O O O Si O Si Si Si O O Si Si O Si Si Si O O O Si Si O Si O O Si O O O O O Si O Si O O O O Si O Si O Si O O O O O O O O O O O O O O O Hf Hf O O O O O Hf Hf Hf Hf O O O O O O O Hf O Hf Hf O Hf O Hf Hf O O O O O Hf O O O O O O Hf O O O Hf O O Hf Hf O Hf O O Hf O Hf Hf O Hf O O O O O O Hf Hf Ca O O Ca O In In O Ca O Ca Ca O Ca O O O", "tags": "11011111001111111000010010000111011000100000100000101010101000101110011111122212122121211121221121222221222111211212211212111112221221221112221111111111111111111", "positions_angstrom": [[0.378, 2.011, 11.873], [0.978, 5.027, 12.887], [5.498, 1.942, 8.005], [5.765, 8.307, 11.966], [8.508, 5.354, 12.832], [3.45, 7.732, 10.281], [3.637, 6.171, 9.751], [2.421, 2.728, 14.638], [8.62, 5.064, 6.906], [3.021, 6.167, 8.212], [4.08, 1.72, 12.842], [10.214, 5.188, 10.769], [4.7, 8.625, 10.717], [9.894, 4.741, 12.311], [3.517, 4.329, 12.766], [4.888, 2.852, 16.215], [9.187, 7.641, 11.144], [2.45, 4.68, 6.003], [6.457, 4.384, 8.234], [3.416, 8.642, 6.467], [3.221, 0.674, 7.645], [8.407, 6.068, 9.31], [1.993, 8.897, 7.263], [6.089, 3.212, 7.183], [2.535, 5.29, 10.573], [8.752, 9.887, 7.528], [2.376, 6.126, 6.697], [6.188, 8.374, 8.018], [5.011, 3.895, 6.18], [4.1, 1.742, 10.15], [2.172, 4.44, 11.86], [4.561, 0.936, 11.479], [9.232, 0.253, 6.228], [9.804, 6.627, 10.088], [2.035, 7.552, 14.943], [0.744, 7.982, 7.789], [3.233, 3.182, 7.998], [9.786, 8.64, 7.7], [0.568, 7.297, 9.291], [7.53, 5.58, 8.022], [8.826, 3.444, 6.807], [0.48, 1.343, 7.846], [0.002, 1.269, 6.286], [3.533, 9.895, 5.436], [5.161, 5.886, 10.111], [3.462, 3.5, 6.399], [7.404, 2.807, 6.335], [4.726, 8.61, 7.4], [8.807, 0.345, 8.847], [3.287, 2.171, 5.492], [3.437, 0.212, 17.771], [3.953, 1.818, 8.547], [0.625, 0.678, 12.676], [2.821, 0.724, 6.039], [1.709, 2.922, 11.553], [9.991, 2.781, 5.879], [9.772, 4.871, 15.289], [9.069, 2.975, 8.349], [6.43, 9.68, 12.69], [6.768, 6.92, 7.6], [9.789, 1.638, 8.906], [0.836, 6.633, 6.859], [3.733, 3.068, 13.749], [7.237, 9.408, 7.354], [6.123, 0.519, 11.728], [10.264, 1.742, 10.4], [9.81, 3.106, 12.555], [3.229, 7.18, 5.786], [1.272, 0.677, 5.525], [7.133, 5.689, 15.776], [3.689, 3.282, 17.302], [5.903, 8.71, 9.582], [0.702, 5.43, 19.376], [8.684, 5.474, 19.643], [8.707, 1.941, 19.64], [9.783, 5.426, 23.274], [1.726, 5.432, 23.314], [7.294, 3.683, 21.506], [2.123, 1.902, 18.04], [0.578, 0.176, 22.894], [0.964, 0.296, 17.651], [9.82, 3.675, 21.317], [1.727, 8.925, 23.314], [6.165, 7.221, 17.685], [4.528, 5.438, 23.255], [10.085, 0.215, 19.211], [3.158, 8.93, 21.779], [10.035, 3.761, 19.19], [2.094, 5.662, 17.882], [3.443, 8.909, 19.642], [4.529, 1.937, 23.257], [0.686, 8.997, 19.46], [9.82, 7.177, 21.318], [4.569, 7.182, 21.297], [8.603, 3.71, 17.747], [5.976, 1.958, 19.339], [8.411, 5.433, 21.802], [4.798, 1.339, 15.71], [8.41, 1.933, 21.801], [0.578, 7.178, 22.896], [7.296, 7.185, 21.506], [5.819, 0.186, 22.889], [4.528, 8.935, 23.253], [2.124, 9.023, 17.975], [0.58, 3.677, 22.896], [2.04, 0.178, 21.496], [4.568, 3.681, 21.301], [5.473, 9.811, 14.002], [8.743, 7.137, 17.638], [3.409, 5.32, 19.499], [5.82, 3.684, 22.888], [7.742, 1.864, 15.801], [5.951, 8.932, 19.452], [6.968, 5.435, 23.318], [3.391, 2.022, 19.638], [2.042, 3.681, 21.499], [9.783, 8.934, 23.273], [7.428, 8.898, 17.971], [5.952, 5.274, 19.188], [1.73, 1.927, 23.313], [7.341, 8.742, 15.9], [5.82, 7.185, 22.886], [6.075, 3.408, 17.214], [2.102, 8.888, 15.948], [4.815, 7.174, 19.192], [7.435, 5.497, 17.747], [8.722, 0.13, 17.762], [3.16, 1.93, 21.782], [6.971, 1.937, 23.324], [7.292, 0.187, 21.507], [4.826, 3.617, 19.181], [6.968, 8.936, 23.319], [3.158, 5.432, 21.781], [4.862, 0.148, 19.182], [2.04, 7.18, 21.494], [8.41, 8.936, 21.8], [8.68, 8.87, 19.657], [6.241, 0.129, 17.614], [3.508, 7.229, 17.681], [4.567, 0.183, 21.3], [9.788, 1.927, 23.27], [9.818, 0.174, 21.314], [10.037, 7.207, 19.232], [7.556, 1.87, 17.889], [5.44, 7.309, 15.478], [7.944, 9.554, 13.102], [2.12, 6.018, 15.726], [7.072, 6.465, 11.267], [0.598, 7.724, 14.188], [6.755, 0.166, 15.396], [1.107, 4.242, 15.138], [3.9, 9.966, 11.252], [10.104, 9.162, 12.588], [1.154, 3.738, 17.452], [3.313, 10.294, 14.566], [7.958, 3.852, 14.714], [3.452, 7.779, 14.202], [9.106, 7.009, 15.267], [4.908, 3.655, 14.766], [0.7, 2.048, 19.437], [0.93, 7.266, 17.729]]}, "run_times": ["melt and quench of 2 cells with the learned potential PET-MAD, 64 runs (161 atoms): 2,178 to 7,550 s each on 4 vCPUs (AMD EPYC, Intel Xeon).", "r²SCAN relaxation, 127 runs (161 atoms): 115 to 838 s each on 16 vCPUs (AMD EPYC, Intel Xeon).", "HSE06 single point, 4 runs (161 atoms): 594 to 730 s each on 16 vCPUs (AMD EPYC)."]}